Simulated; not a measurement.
{"formula": "MgRh6As4", "space_group": "P-6m2", "property": "plasma frequency and Fermi velocity", "method": {"name": "r²SCAN", "program": "The DFT code and BoltzTraP2 26.3.1", "known_error": "In our tests on 28 metals, its plasma frequencies missed the measured ones by 13% in the median and were mostly too high, most of all in the magnets Fe and FeSn, at 1.7 and 2.6 times the measured."}, "notes": ["BoltzTraP2 interpolated the bands from 11934 irreducible k-points. The sums over the Fermi surface are at 300 K, without spin–orbit coupling. The plasma frequency is Drude's, unscreened. All electrons are taken to have one mean free path λ, which isn't calculated. Correlations that make electrons heavier are left out."], "structure": {"cell": {"a": 7.288, "c": 3.626}, "sites": [["Mg", "1a", 0, 0, 0], ["Rh", "3j", 0.5346, 0.4654, 0], ["Rh", "3k", 0.1937, 0.8063, 0.5], ["As", "1c", "1/3", "2/3", 0], ["As", "3k", 0.8134, 0.1866, 0.5]], "relaxed_in": "r²SCAN", "starting_structure": "a measured one from the Crystallography Open Database"}, "values": {"plasma_frequency_eV": 2.7, "rms_fermi_velocity_1e5_m_per_s": 3.09, "resistivity_times_mean_free_path_1e-16_ohm_m2": 22.9, "lowest_plasma_frequency_eV": 2.65, "highest_plasma_frequency_eV": 2.8, "resistivity_times_mean_free_path_along_best_axis_1e-16_ohm_m2": 21.9, "resistivity_times_mean_free_path_along_worst_axis_1e-16_ohm_m2": 23.4}, "ground_state": {"method": "r²SCAN", "program": "dft", "energy_above_hull_meV_per_atom": 24, "magnetic_order": "none"}, "notes_on_the_results": {"notes": ["The plasma frequency is 2.65 eV in the ab plane and 2.80 along c, with a root mean square of 2.70.", "The resistivity times λ is 23.4 × 10⁻¹⁶ Ω m² in the ab plane and 21.9 along c, with a harmonic mean of 22.9."]}, "run_times": {"this_property": ["r²SCAN single point with band energies (11 atoms, 396 k-points, bands at 56 k-points): 42 s on 4 vCPUs (AMD EPYC).", "r²SCAN single point with band energies, 24 runs (11 atoms, 396 k-points): from 19 s (bands at 120 k-points) to 1.9 min (bands at 1,326 k-points) on 16 vCPUs (AMD EPYC), summing to 29 min.", "BoltzTraP2, band interpolation and Boltzmann transport, 5 runs (11 atoms, 4 bands): from 3 s (56 irreducible k-points) to 20 s (1,690 irreducible k-points) on 4 vCPUs (AMD EPYC), summing to 35 s.", "BoltzTraP2, band interpolation and Boltzmann transport, 2 runs (11 atoms, 4 bands): 2.0 min (4,572 irreducible k-points) and 17 min (11,934 irreducible k-points) on 32 vCPUs.", "Together these used 18 vCPU-hours."]}}